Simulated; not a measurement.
{"formula": "TaFeRu2", "space_group": "Fm-3m", "property": "surface energy and work function", "of": {"face": "(1 0 0)", "terminations": ["TaFe, with 2 Ru at 1.54 Å beneath it as cut", "2 Ru, with TaFe at 1.54 Å beneath it as cut"]}, "method": {"name": "r²SCAN on a slab", "program": "dft", "known_error": "In our r²SCAN tests on four faces of Fe and Ni, work functions were 0.25 to 1.0 eV too low, and Fe's mean surface energy matched measurement; other magnets' are untested."}, "notes": ["The slab was started in the crystal's magnetic order, and no other was tried at the face.", "The surface stress is rough: in our test on one face of a metal, it went from 0.8 to 1.9 N/m with the mesh and the thickness.", "The moments are sizes, for each element's outermost atoms, however deep those lie. Each is within a sphere whose radius is about 0.4 of its atom's shortest bond, so a change in that bond at the face changes the value by that alone.", "The cut breaks 21.2 Fe–Ru (2.66 Å), 21.2 Ta–Ru (2.66 Å), 10.6 Ru–Ru (3.07 Å) and 10.6 Ta–Fe (3.07 Å) bonds per nm², for the two new faces together.", "The slab's two sides differ, so its energy and stress are their means, and any pair of numbers is in the order of the terminations.", "The slab is bare and stoichiometric. A learned potential (PET-OMat) chose its cut and starting positions, from which r²SCAN relaxed it, with its middle held. A reconstruction may have been missed, and no other thickness was tried.", "The values leave out spin–orbit coupling.", "The remaining notes are on the crystal's structure and ground state.", "The magnetic orders were compared without spin–orbit coupling, which is strong on Ru, and can change which is lowest.", "r²SCAN can give a metal moments that are too large, or that the real one lacks, and can choose the wrong order."], "values": {"mean_surface_energy_J_per_m2": 3.18, "work_function_eV": [3.86, 4.08], "mean_tensile_surface_stress_averaged_over_directions_N_per_m": 3.1, "outer_atoms_move_out_from_slab_middle_A": [{"Ta": -0.13, "Fe": -0.05}, {"Ru": -0.15}], "moment_within_spheres_of_topmost_atoms_μB": [{"Fe": 3.27, "Ru": 0.54}, {"Fe": 3.31, "Ru": 0.63}], "their_moment_within_spheres_in_the_crystal_μB": [{"Fe": 3.48, "Ru": 0.7}, {"Fe": 3.48, "Ru": 0.7}]}, "structure": {"cell": {"a": 6.149}, "sites": [["Ta", "4a", 0, 0, 0], ["Fe", "4b", 0.5, 0.5, 0.5], ["Ru", "8c", 0.25, 0.25, 0.25]], "relaxed_in": "r²SCAN", "starting_structure": "a calculated one from the Open Quantum Materials Database", "slab": {"atoms": 16, "thickness_A": 12.3, "surface_cell": {"a": 4.35, "b": 4.35, "gamma": 90.0}}}, "ground_state": {"method": "r²SCAN", "program": "dft", "energy_above_hull_meV_per_atom": 0, "magnetic_order": "ferromagnetic"}, "run_times": {"this_property": ["The learned potential PET-OMat, first guess at the structure, which DFT may not use (4 atoms): 7 s on 4 vCPUs (AMD EPYC).", "The learned potential PET-OMat, screening and relaxations of candidate slabs, 3 runs (at most 96 atoms): from 15 s (1 face) to 75 s (8 faces) on 16 vCPUs, summing to 1.9 min.", "r²SCAN relaxation in a fixed cell, 4 runs (spin-polarised, cell with vacuum): from 26 s (20 atoms, 54 k-points, 5 steps) to 72 s (24 atoms, 45 k-points, 6 steps) on 16 vCPUs, summing to 3.0 min.", "r²SCAN single point, 5 runs (spin-polarised): from 24 s (16 atoms, 169 k-points, cell with vacuum) to 2.8 min (24 atoms, 104 k-points, cell with vacuum) on 16 vCPUs, summing to 5.4 min.", "r²SCAN single point, 3 runs (4 atoms, spin-polarised): from 72 s (3,211 k-points) to 2.4 min (3,510 k-points) on 4 vCPUs (Intel Xeon), summing to 5.0 min.", "Together these used 3.1 vCPU-hours.", "These runs were for 4 cuts of its faces together."]}}